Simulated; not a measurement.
{"formula": "Ag5Al", "space_group": "Cm", "property": "relaxed structure and formation energy", "method": {"name": "r²SCAN", "program": "dft", "known_error": "On alloys and other crystals with few anions or none in our tests, it missed measured formation enthalpies by 0.05 eV per atom and volumes by 1.5% on average. Its competing phases and elements may have used any of our builds. Put on one zero, their energies agreed within 0.13 meV per atom in nine of ten, but about one magnetic run in fifty ended in another state."}, "notes": ["A learned potential took the relaxation's first steps, and DFT finished it. No distortion of lower symmetry was looked for, except any that an order of spins or orbitals brings, so the crystal may be unstable against one.", "The hull is built from a list of measured and predicted phases of these elements, in the same method. Most of those were relaxed by a learned potential and then loosely by DFT, which in a few left the potential's cell as it was.", "In our tests the cohesive energies of 22 transition metals missed by 0.4 eV per atom on average, and a compound carries its elements' errors in proportion.", "The states at the Fermi level are averaged over about 0.1 eV.", "A label such as Ag1 counts that element's sites, in the structure's order.", "The formation energy is relative to fcc Ag and fcc Al."], "values": {"formation_energy_eV_per_atom": -0.023, "energy_above_hull_meV_per_atom": 29, "cohesive_energy_eV_per_atom": 3.01, "band_gap_eV": 0.0, "states_at_fermi_level_per_eV_per_atom": 0.26, "unenhanced_sommerfeld_coefficient_mJ_per_K2_per_mol_of_atoms": 0.6, "density_g_per_cm3": 9.28, "volume_Å3_per_atom": 16.88, "magnetic_order": "none", "dimensions_of_bonding": 3, "is_polar": true, "nearest_neighbours_Å": {"Ag–Al": 2.78, "Ag–Ag": 2.83}, "neighbours": {"Ag1": "3 Al (2 at 2.79 and 1 at 2.97 Å) and 9 Ag at 2.83 to 2.92 Å [anticuboctahedron]", "Ag2": "10 Ag at 2.83 to 2.92 Å and 2 Al at 2.87 Å [anticuboctahedron]", "Ag3": "2 Al at 2.78 Å and 10 Ag at 2.85 to 3.06 Å [anticuboctahedron]", "Ag4": "2 Al at 2.80 Å and 10 Ag at 2.86 to 3.06 Å [anticuboctahedron]", "Ag5": "11 Ag at 2.85 to 2.93 Å and 1 Al at 2.90 Å [anticuboctahedron]", "Al": "10 Ag at 2.78 to 2.97 Å and 2 Al at 2.92 Å [anticuboctahedron]"}, "lowest_mixture_of_other_formulas": [{"formula": "Ag4Al", "space_group": "P2_13", "share_of_atoms": 0.833, "formation_energy_eV_per_atom": -0.062, "structure_is_by_analogy": true}, {"formula": "Ag", "share_of_atoms": 0.167}], "energy_above_that_mixture_meV_per_atom": 29}, "structure": {"cell": {"a": 10.585, "b": 2.918, "c": 6.82, "beta": 105.86}, "sites": [["Ag", "2a", 0, 0, 0], ["Ag", "2a", 0.0416, 0, 0.607], ["Ag", "2a", 0.3198, 0, 0.6789], ["Ag", "2a", 0.3746, 0, 0.2608], ["Ag", "2a", 0.6605, 0, 0.3356], ["Al", "2a", 0.711, 0, 0.9391]], "relaxed_in": "r²SCAN", "before_relaxation": {"source": "a calculated one from the Alexandria database", "space_group": "Cm", "cell": {"a": 10.461, "b": 3.007, "c": 6.991, "beta": 107.17}, "sites": [["Ag", "2a", 0, 0, 0], ["Ag", "2a", 0.0309, 0, 0.5975], ["Ag", "2a", 0.315, 0, 0.681], ["Ag", "2a", 0.3639, 0, 0.2437], ["Ag", "2a", 0.6571, 0, 0.3396], ["Al", "2a", 0.7034, 0, 0.9254]]}}, "notes_on_the_results": {"notes": ["Another structure of this formula, one from Alexandria in space group Pmmn, lies 2 meV per atom above the crystal, which counts as a tie, and has nearly the same volume.", "No lower state came from starting with parallel spins."]}, "run_times": {"relaxation_and_ground_state": ["The learned potential PET-MAD, first guess at the structure, which DFT may not use (6 atoms): 20 s on 4 vCPUs (AMD EPYC).", "r²SCAN single point, 5 runs (6 atoms): from 13 s (384 k-points, light settings) to 29 s (972 k-points) on 4 vCPUs (AMD EPYC), summing to 1.7 min.", "r²SCAN relaxation, 2 runs (6 atoms): 13 s (400 k-points, 7 steps) and 24 s (972 k-points, 6 steps) on 16 vCPUs (AMD EPYC).", "r²SCAN single point with band energies (6 atoms, 480 k-points, bands at 614 k-points): 15 s on 16 vCPUs (AMD EPYC).", "Together these used 22 vCPU-minutes."]}}